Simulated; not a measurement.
{"formula": "FePd6Ga", "space_group": "P4/mmm", "property": "relaxed structure and formation energy", "method": {"name": "r²SCAN", "program": "dft", "known_error": "On magnetic metals in our tests, it missed measured formation enthalpies by 0.08 eV per atom and volumes by 2% on average. Its competing phases and elements may have used any of our builds. Put on one zero, their energies agreed within 0.13 meV per atom in nine of ten, but about one magnetic run in fifty ended in another state."}, "notes": ["A learned potential took the relaxation's first steps, and DFT finished it. No distortion of lower symmetry was looked for, except any that an order of spins or orbitals brings, so the crystal may be unstable against one.", "The hull is built from a list of measured and predicted phases of these elements, in the same method. Most of those were relaxed by a learned potential and then loosely by DFT, which in a few left the potential's cell as it was.", "In our tests the cohesive energies of 22 transition metals missed by 0.4 eV per atom on average, and a compound carries its elements' errors in proportion.", "The states at the Fermi level are averaged over about 0.1 eV.", "A label such as Pd1 counts that element's sites, in the structure's order.", "Our list of phases has no other structure of this formula, so none was compared.", "r²SCAN puts the magnetic metals Cr, Fe and Co too low in energy beside many of their compounds, so one that has been made can seem unstable, most of all where that element is among its competing phases. In our tests, the formation energies of CoSb, Co₂P, Zr₂Co, HfCo₂, FeGe, FeSi and Cr₃Si lay about 0.1 to 0.2 eV per atom above measured ones, but those of Pt's alloys with Cr or Fe (CrPt₃, FePt, FePt₃ and Fe₃Pt) lay about as far below.", "r²SCAN can give a metal moments that are too large, or that the real one lacks, and can choose the wrong order."], "structure": {"cell": {"a": 3.887, "c": 7.687}, "sites": [["Fe", "1a", 0, 0, 0], ["Pd", "1c", 0.5, 0.5, 0], ["Pd", "1d", 0.5, 0.5, 0.5], ["Pd", "4i", 0, 0.5, 0.2475], ["Ga", "1b", 0, 0, 0.5]], "relaxed_in": "r²SCAN", "before_relaxation": {"source": "a calculated one from the Alexandria database", "space_group": "P4/mmm", "cell": {"a": 3.914, "c": 7.785}, "sites": [["Fe", "1a", 0, 0, 0], ["Pd", "1c", 0.5, 0.5, 0], ["Pd", "1d", 0.5, 0.5, 0.5], ["Pd", "4i", 0, 0.5, 0.247], ["Ga", "1b", 0, 0, 0.5]]}}, "values": {"formation_energy_eV_per_atom": -0.302, "energy_above_hull_meV_per_atom": 35, "cohesive_energy_eV_per_atom": 4.32, "band_gap_eV": 0.0, "states_at_fermi_level_per_eV_per_atom": 0.67, "unenhanced_sommerfeld_coefficient_mJ_per_K2_per_mol_of_atoms": 1.58, "density_g_per_cm3": 10.92, "volume_Å3_per_atom": 14.52, "magnetic_order": "ferromagnetic", "kind_of_order_is_decided_in_this_method": true, "net_moment_μB_per_formula_unit": 4.74, "dimensions_of_bonding": 3, "is_polar": false, "nearest_neighbours_Å": {"Fe–Pd": 2.72, "Pd–Pd": 2.72, "Pd–Ga": 2.75}, "neighbours": {"Fe": "12 Pd (8 at 2.72 and 4 at 2.75 Å) [cuboctahedron]", "Pd1": "8 Pd at 2.72 Å and 4 Fe at 2.75 Å [cuboctahedron]", "Pd2": "8 Pd at 2.75 Å and 4 Ga at 2.75 Å [cuboctahedron]", "Pd3": "2 Fe at 2.72 Å, 8 Pd (2 at 2.72 and 6 at 2.75 Å) and 2 Ga at 2.75 Å [cuboctahedron]", "Ga": "12 Pd at 2.75 Å [cuboctahedron]"}, "shortest_distances_of_other_pairs_Å": {"Fe–Ga": 3.84, "Fe–Fe": 3.89, "Ga–Ga": 3.89}, "lowest_mixture_of_other_formulas": [{"formula": "Fe2Pd7", "space_group": "Fmmm", "share_of_atoms": 0.562, "formation_energy_eV_per_atom": -0.157, "structure_is_by_analogy": true}, {"formula": "Pd13Ga5", "space_group": "C2/m", "share_of_atoms": 0.375, "formation_energy_eV_per_atom": -0.558, "structure_is_from": "the Materials Project"}, {"formula": "Pd2Ga", "space_group": "Pnma", "share_of_atoms": 0.062, "formation_energy_eV_per_atom": -0.645, "structure_is_from": "the Materials Project"}], "energy_above_that_mixture_meV_per_atom": 35}, "notes_on_the_results": {"notes": ["The formation energy is relative to ferromagnetic bcc Fe, fcc Pd (ferromagnetic in r²SCAN, unlike the real metal; the moments lower that metal by about 10 meV per Pd atom) and α-Ga."]}, "run_times": {"relaxation_and_ground_state": ["The learned potential PET-OMat, first guess at the structure, which DFT may not use (8 atoms): 8 s on 4 vCPUs (Intel Xeon).", "r²SCAN single point, 12 runs: from 8 s (8 atoms, 72 k-points, spin-polarised) to 40 s (8 atoms, 810 k-points, spin-polarised) on 4 vCPUs (AMD EPYC), summing to 5.2 min.", "r²SCAN single point, 5 runs (spin-polarised): from 14 s (16 atoms, 192 k-points, light settings) to 62 s (32 atoms, 196 k-points) on 16 vCPUs (AMD EPYC), summing to 2.4 min.", "r²SCAN relaxation (8 atoms, 384 k-points, spin-polarised, 5 steps): 10 s on 16 vCPUs (AMD EPYC).", "r²SCAN single point with band energies (8 atoms, 784 k-points, bands at 175 k-points, spin-polarised): 13 s on 16 vCPUs (AMD EPYC).", "Together these used 66 vCPU-minutes."]}}